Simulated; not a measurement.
{"formula": "AlWO4", "space_group": "Cmmm", "property": "orbital make-up of the electronic states", "method": {"name": "r²SCAN+U (U = 3 eV on W), with Löwdin's projections of the states", "program": "our DFT code", "known_error": "In our tests on eleven compounds of Cr to Ni, VASP's U, which acts on other orbitals than our DFT code's, gave the d states 1 to 9 points more of the valence edge, in one made the lowest empty state another band's, and moved the d states' centre up by up to 0.4 eV and the anion's p down by up to 0.6 in the five where those were compared, while another choice of orbitals often changes a share by 10 to 60% of itself."}, "notes": ["Our DFT code projects the states on free atoms' orbitals, made orthogonal by Löwdin's method, and our own script averages over energy, so counts and shares are approximate.", "A shell's centre is the mean energy of the middle 80% of its filled states, over all its element's atoms, and its marks are the means around their 10% and 90% points. Its count includes its share of the bonds, so a formally empty shell has one too.", "What a shell has below the lowest energy that is counted, as in the 2s bands of N, O and F, is left out, so its count can be short.", "Energies are from the valence-band top, and states are counted down to −12 eV. A shell may have gaps between its marks, so its centre is a mean and needn't be a level. Weight in a distant band can pull a mark far out, and the centre too.", "The U lowers the filled states of the shell that it acts on and raises the empty ones, so these figures depend on its size.", "The shares of the highest filled and the lowest empty state are means over any states that are degenerate with them. Those within 0.3 eV can differ, since a flatter band nearby can outweigh that state.", "The rest of the states lies in shells that aren't named, such as most elements' outer s, or in no orbital, as between the atoms. Most metals' empty p shells aren't projected on, so their neighbours' counts and shares take in part of that weight.", "These states are calculated without spin–orbit coupling, which would split W 5d.", "The remaining notes are on the crystal's structure and ground state.", "A measured crystal that otherwise matches it is reported with a distortion to a lower symmetry, which the calculated one lacks.", "The gap in r²SCAN+U may be too narrow, but a U on Mo or W can also open a gap in a crystal that is really a metal.", "The magnetic orders were compared without spin–orbit coupling, which is strong on W, and can change which is lowest.", "r²SCAN+U can choose the wrong magnetic order, or give one to a crystal that really has none.", "A U can give moments to a compound with one d electron that really has none, as it does the metal SrVO₃, and VO₂, whose ions really pair."], "caution": "The crystal's structure or ground state is in some doubt; see the notes after the results.", "values": {"filled_shells": {"Al 3p": {"electrons_per_atom": 0.6, "centre_eV": -5.68, "lower_mark_eV": -7.6, "upper_mark_eV": -3.2}, "W 5d": {"electrons_per_atom": 3.2, "centre_eV": -4.85, "lower_mark_eV": -7.7, "upper_mark_eV": -0.5}, "O 2p": {"electrons_per_atom": 5.0, "centre_eV": -4.27, "lower_mark_eV": -7.1, "upper_mark_eV": -2.1}}, "shares_within_0.3_eV_of_the_valence_band_top_percent": {"W 5d": 57, "O 2p": 39, "Al 3p": 1, "the rest": 3}, "shares_within_0.3_eV_of_the_conduction_band_bottom_percent": {"W 5d": 69, "O 2p": 23, "Al 3p": 3, "the rest": 5}, "shares_of_the_highest_filled_state_percent": {"W 5d": 54, "O 2p": 42, "Al 3p": 2, "the rest": 2}, "shares_of_the_lowest_empty_state_percent": {"W 5d": 68, "O 2p": 23, "Al 3p": 8, "the rest": 1}}, "structure": {"cell": {"a": 6.304, "b": 6.467, "c": 2.961}, "sites": [["Al", "2a", 0, 0, 0], ["W", "2c", 0.5, 0, 0.5], ["O", "4h", 0.1973, 0, 0.5], ["O", "4i", 0, 0.2906, 0]], "relaxed_in": "r²SCAN+U (U = 3 eV on W)", "starting_structure": "a calculated one from the Materials Project"}, "ground_state": {"method": "r²SCAN+U", "program": "our DFT code", "energy_above_hull_meV_per_atom": 7, "magnetic_order": "antiferromagnetic"}, "notes_on_the_results": {"notes": ["The remaining notes are on the crystal's structure and ground state.", "The crystal lies 7 meV per atom above another structure of this formula, a measured one (COD 1544388) in space group C2/m.", "Two compounds that might be among its lowest competing phases, W₈O₂₁ (from the Materials Project, space group Pbam, with 116 atoms in its primitive cell) and W₂₅O₇₃ (from the Materials Project, space group P2/c, with 196 atoms in its primitive cell), went uncalculated, so the energy above the hull may be too low.", "The electrons with a U may settle in several states, and this is the lowest that a search found in this cell.", "A U works against bonds between atoms of Mo or W, and favours moments in their place: in our tests with r²SCAN, it removed the pairs of MoO₂'s measured structure, and took the real La₂Mo₂O₇ from 9 to 67 meV per atom above the hull. Here such atoms have moments and lie near enough to bond, so those moments, the structure and any gap may be false, and the crystal may seem more stable than it is."]}, "run_times": {"this_property": ["Our DFT code, r²SCAN+U single point with density of states (12 atoms, 6×6×6 k-mesh, 13×13×13 k-mesh for the density of states, spin-polarised): 43 s on 16 vCPUs (Intel Xeon)."]}}